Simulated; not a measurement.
{"formula": "BaAg2HfF8", "space_group": "P2/m", "property": "band gap", "method": {"name": "HSE06, without phonons or spin–orbit coupling, but for the values that name the coupling", "program": "dft", "known_error": "In our tests on ten ionic halides to which it gave 4 to 6 eV, HSE06 was 1.1 to 2.6 eV narrower than the measured band gap."}, "notes": ["The change that spin–orbit coupling makes to the gap is from HSE06 made self-consistent with it.", "Coordinates of k are in the reciprocal axes of the conventional cell."], "values": {"band_gap_eV": 4.34, "gap_type": "direct", "valence_top_at": "Γ", "conduction_bottom_at": "Γ", "least_direct_gap_eV": 4.34, "band_gap_with_spin_orbit_eV": 4.28, "gap_type_with_spin_orbit": "indirect, but nearly direct", "least_direct_gap_with_spin_orbit_eV": 4.3}, "structure": {"cell": {"a": 4.454, "b": 7.858, "c": 5.586, "beta": 95.83}, "sites": [["Ag", "2i", 0, 0.2472, 0], ["Ba", "1g", 0.5, 0, 0.5], ["Hf", "1h", 0.5, 0.5, 0.5], ["F", "2m", -0.0207, 0, 0.2459], ["F", "2n", 0.1121, 0.5, 0.2834], ["F", "4o", 0.3922, 0.3061, 0.7121]], "relaxed_in": "r²SCAN", "starting_structure": "a calculated one from the Alexandria database"}, "ground_state": {"method": "r²SCAN", "program": "dft", "energy_above_hull_meV_per_atom": 97, "band_gap_eV": 2.84, "band_gap_with_spin_orbit_eV": 2.78, "magnetic_order": "none"}, "notes_on_the_results": {"notes": ["The valence bands are as high at the zone-boundary point k = (0.5, 0, 0), to within 0.01 eV."]}, "run_times": {"this_property": ["HSE06 single point with band energies (12 atoms, 48 k-points, bands at 6 k-points): 20 s on 16 vCPUs (AMD EPYC).", "HSE06 single point (12 atoms, 24 k-points): 17 s on 16 vCPUs (Intel Xeon).", "HSE06+SOC single point (12 atoms, 24 k-points): 58 s on 16 vCPUs (AMD EPYC).", "Together these used 25 vCPU-minutes."]}}